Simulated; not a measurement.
{"formula": "P3N5", "space_group": "C2/c", "property": "elastic stiffness", "method": {"name": "r²SCAN, from the stresses under strains of about 1% with the atoms relaxed, at 0 K", "program": "dft", "known_error": "In our tests of r²SCAN on semiconductors and insulators without moments, the bulk modulus was typically 6% from the measured one (167 crystals), and the shear modulus 4%, mostly too high (57)."}, "notes": ["The constants are the independent ones, in Voigt's notation, with x along a and y in the plane of a and b.", "The first three moduli are a polycrystal's, as Hill's means of Reuss's and Voigt's bounds, and they give the sound speeds and the Debye temperature. The hydrostatic bulk modulus is a single crystal's, in the limit of zero pressure. The minimum conductivity is Cahill's estimate of what vibrations alone would carry in the same solid fully disordered, at high temperature, and isn't the crystal's.", "An elastically stable crystal can still have unstable vibrations.", "The remaining notes are on the crystal's structure and ground state.", "A measured crystal that otherwise matches it is reported with a distortion to a lower symmetry, which the calculated one lacks.", "The gap in r²SCAN is typically 20 to 30% too narrow, by our tests."], "values": {"bulk_modulus_GPa": 153, "shear_modulus_GPa": 92.6, "young_modulus_GPa": 231, "poisson_ratio": 0.25, "elastically_stable": true, "elastic_constants_GPa": {"C11": 312, "C12": 107, "C13": 88.8, "C22": 214, "C23": 126, "C33": 238, "C44": 115, "C55": 125, "C66": 113, "C15": -43.8, "C25": -13.2, "C35": -25.3, "C46": -33.7}, "density_g_per_cm3": 2.74, "hydrostatic_bulk_modulus_GPa": 150, "bulk_modulus_bounds_GPa": [150, 156], "shear_modulus_bounds_GPa": [85.1, 100], "universal_anisotropy_index": 0.93, "bulk_over_shear_modulus": 1.65, "young_moduli_along_x_y_z_GPa": [246, 135, 160], "linear_compressibilities_along_x_y_z_per_TPa": [1.9, 2.43, 2.36], "longitudinal_sound_speed_km_per_s": 10.0, "transverse_sound_speed_km_per_s": 5.81, "mean_sound_speed_km_per_s": 6.45, "debye_temperature_K": 831, "minimum_lattice_thermal_conductivity_W_per_m_K": 2.3}, "measured": ["Measured on P3N5 (Imm2): bulk modulus 130.3 GPa (powder, high-pressure XRD).", "Measured on P3N5 (γ, Imm2): density 3.65 g/cm³."], "structure": {"cell": {"a": 8.132, "b": 5.863, "c": 9.182, "beta": 115.73}, "sites": [["P", "4e", 0, 0.4825, 0.25], ["P", "8f", 0.134, 0.204, 0.0551], ["N", "4a", 0, 0, 0], ["N", "8f", 0.1315, 0.3612, 0.1914], ["N", "8f", 0.1448, 0.3554, 0.9001]], "relaxed_in": "r²SCAN", "starting_structure": "a calculated one from the Materials Project"}, "ground_state": {"method": "r²SCAN", "program": "dft", "energy_above_hull_meV_per_atom": 0, "magnetic_order": "none"}, "run_times": {"this_property": ["r²SCAN relaxation in a fixed cell for the elastic constants, 9 runs (16 atoms, 96 k-points): from 8 s (2 steps) to 16 s (6 steps) on 16 vCPUs (AMD EPYC), summing to 1.9 min."]}}